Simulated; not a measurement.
{"material": "amorphous SiO₂/largely crystalline HfO₂ with an oxide layer of 75% Ho and 25% Ce", "family": "dipole layers between amorphous silica and largely crystalline hafnia", "design": {"dopant": "Ho", "codopant": "Ce", "share": 25}, "added_cations_1e14_per_cm2": {"Ce": 1.81, "Ho": 5.44}, "method": "Learned potentials made this structure. NEP89 quenched the two films, and PET-MAD relaxed them, and then, with every mass set to 25 u, melted the middle of the stack at 5000 K, held it at 3200 K for 4.5 ps, cooled it to 1400 K in 9 ps and then to 100 K, and relaxed it. r²SCAN in our DFT code at 500 eV (PAW, Γ point, dipole correction) then relaxed it for up to 12 steps, towards 0.12 eV/Å. Atoms tagged 0 stayed where the potentials put them, and those tagged 2 moved as one body. The undoped stacks' and crystalline oxides' values were calculated beforehand in our DFT code, with the same PAW files. A threshold shift is the vacuum step of a blank, which is the same stack with a layer of HfO₂, less this stack's. The learned potential is poor for open 4f shells, so it melted Y in place of Ho, and only the DFT relaxation tells the two apart. There Ho is trivalent, with its 4f electrons held in the core, so their levels are left out of the gap.", "check_against_measurements": "This method missed its check: for six elements, differences between mean shifts were 0.32 V off, where 0.25 was allowed and predicting no change gives 0.44. That supports a large change's direction, and not its size. The other quantities are unchecked. No measured shift was compared for Ce. No measured shift was compared for Ho.", "limits": "There is no silicon channel, gate metal or fixed charge, and the layer was put at the interface by hand. The potentials have no explicit long-range electrostatics. PET-MAD's energies favour large dipoles more than r²SCAN's do, so it probably exaggerates differences between layers. The slab's free faces can set its gap. The melt's height is fixed by an assumed volume for each oxide, which the added thickness mostly repeats.", "note": "This is one small glass. Its step scatters from glass to glass by 0.6 to 1.2 V, depending on the layer, so only the mean of many is a prediction. A state's shares are as our DFT code divides it among the atoms, and another division would give other shares.", "caution": "Some of these results are doubtful; see the notes after them.", "zero_of_the_shifts": "The blank only adds HfO₂ to HfO₂, which should shift nothing, yet its vacuum step lies 0.26 ± 0.05 V from that of the stack with no layer, for an unknown cause. So the zero of these shifts is unsure by about that much, and those from the blank were mostly more negative than the measured ones.", "threshold_shift_of_all_cells_V": {"mean": -0.411, "standard_error": 0.067, "cells": 126, "mean_from_the_stack_with_no_layer": -0.133}, "r2SCAN": {"vacuum_step_hafnia_less_silica_eV": -0.747, "slab_gap_eV": 1.33, "highest_filled_state_shares": {"O": 0.95, "Si": 0.01, "Hf": 0.03, "Ce": 0.02, "Ho": 0.0}, "lowest_empty_state_shares": {"O": 0.03, "Si": 0.0, "Hf": 0.0, "Ce": 0.97, "Ho": 0.0}, "threshold_shift_V": -1.083, "largest_force_left_eV_per_angstrom": 0.117, "dopants": {"Ce": {"effective_coordination_number": 4.21, "oxygen_bond_angstrom": 2.201, "share_of_its_oxygens_on_Si": 0.4, "share_of_its_oxygens_on_Hf": 0.6}, "Ho": {"effective_coordination_number": 5.65, "oxygen_bond_angstrom": 2.26, "share_of_its_oxygens_on_Si": 0.37, "share_of_its_oxygens_on_Hf": 0.63}}, "Si_O_Si_bridges": 40, "oxygens_on_one_Si": 16, "O_O_bonds": 0}, "structure_from_the_learned_potentials": {"cell_angstrom": [10.5, 10.5, 29.0], "elements": "O O Si O O Si O O O O Si Si O Si O O Si Si Si O Si O O O Si Si O O O O Si Si O O O O Si O O O O O Si O Si Si O Si O O O O Si O O O O O O O O Si O Si Si Si O O Si O O O O O Hf O O O O O O Hf Hf Hf Hf O Hf Hf O O O O O O O Hf O Hf O O O O O O Hf O Hf Hf O O Hf O Hf O O O O O Hf Hf Hf O O Hf O O O Hf O O O Hf Hf O O Hf O O O O Hf Hf O O O Ce Ho O O O Ce O O Ho O Ho Ho Ho O O O O Ho O O", "tags": "100111001101111001110010100101000110100000010100001100010110011111110101211221212111122111112222212112211222112221221111111122221112212212112222111111111111111111111", "positions_angstrom": [[2.235, 8.339, 15.203], [4.109, 6.675, 7.296], [1.584, 4.051, 7.82], [9.279, 9.799, 12.028], [6.412, 5.972, 11.266], [2.09, 5.187, 16.1], [2.352, 7.379, 5.543], [8.678, 5.124, 7.437], [3.553, 2.166, 9.832], [8.965, 3.638, 9.553], [1.629, 8.667, 6.264], [0.822, 7.645, 14.869], [9.429, 2.269, 14.624], [1.264, 9.221, 9.343], [5.205, 8.363, 11.442], [1.655, 8.47, 7.89], [7.398, 9.168, 8.353], [3.026, 10.039, 13.349], [9.112, 10.31, 10.514], [2.653, 3.295, 11.999], [3.836, 0.393, 6.122], [2.869, 3.189, 7.352], [2.702, 8.688, 12.493], [0.127, 3.354, 7.656], [1.52, 7.651, 12.013], [7.943, 5.652, 6.073], [7.91, 9.407, 5.253], [10.383, 10.125, 9.472], [6.96, 10.434, 7.433], [1.036, 8.132, 10.53], [5.672, 6.67, 7.716], [6.789, 10.482, 5.812], [5.194, 10.15, 5.572], [2.516, 10.203, 9.667], [3.99, 0.389, 12.283], [5.534, 3.272, 6.478], [8.199, 2.974, 13.791], [0.074, 8.82, 5.776], [6.182, 8.06, 8.412], [6.534, 6.389, 6.385], [7.602, 4.289, 5.2], [2.514, 9.981, 5.87], [3.943, 3.288, 6.122], [5.142, 0.094, 10.045], [9.007, 8.393, 5.979], [5.182, 9.984, 11.564], [3.984, 0.674, 7.727], [2.973, 6.073, 6.29], [8.116, 2.613, 7.103], [3.692, 1.853, 5.368], [8.653, 3.131, 12.196], [1.889, 4.174, 9.446], [9.042, 3.619, 7.951], [3.614, 4.779, 5.468], [7.008, 1.477, 5.167], [2.191, 6.225, 11.921], [8.846, 6.849, 5.426], [0.443, 7.734, 13.251], [6.622, 3.375, 10.431], [8.65, 8.45, 7.577], [5.913, 5.393, 8.684], [3.786, 0.666, 9.323], [8.445, 1.278, 10.363], [8.155, 2.838, 10.704], [3.024, 3.564, 10.447], [5.93, 4.836, 10.22], [10.149, 8.583, 15.522], [4.309, 4.632, 10.534], [7.038, 2.917, 5.937], [7.883, 9.338, 9.9], [1.665, 5.462, 7.042], [7.505, 7.171, 14.086], [0.452, 6.016, 23.826], [5.911, 4.346, 16.493], [2.675, 4.174, 19.614], [8.093, 7.757, 21.817], [5.372, 0.762, 22.012], [1.071, 7.536, 17.982], [8.137, 2.505, 23.772], [4.108, 9.541, 20.164], [0.447, 2.516, 23.831], [6.149, 0.364, 14.65], [4.191, 8.023, 15.698], [7.964, 7.934, 19.677], [10.456, 5.991, 18.467], [0.445, 9.518, 23.833], [6.845, 4.256, 23.399], [5.25, 9.435, 18.433], [9.327, 9.486, 20.16], [1.689, 9.911, 19.133], [6.892, 2.01, 13.801], [4.418, 0.846, 18.242], [8.093, 4.254, 21.814], [8.137, 9.502, 23.778], [5.372, 4.261, 22.009], [1.595, 7.767, 23.404], [0.122, 0.764, 22.015], [2.929, 0.879, 19.651], [2.843, 7.773, 21.817], [1.674, 2.382, 18.937], [6.417, 4.867, 19.062], [8.093, 0.753, 21.819], [5.372, 7.764, 22.011], [9.273, 2.528, 20.262], [6.205, 5.47, 14.817], [0.12, 7.766, 22.017], [4.257, 2.512, 22.298], [6.843, 7.757, 23.402], [3.917, 2.605, 20.285], [4.852, 7.027, 14.119], [1.593, 0.766, 23.407], [8.142, 6.001, 23.772], [9.508, 2.511, 22.301], [6.148, 7.526, 19.025], [5.696, 2.51, 23.826], [2.888, 9.518, 23.777], [7.817, 4.434, 14.332], [1.241, 5.697, 19.925], [5.096, 5.882, 18.019], [5.405, 2.681, 17.541], [8.08, 4.087, 19.599], [9.003, 6.044, 20.057], [5.801, 9.434, 16.387], [8.323, 0.834, 19.638], [2.844, 4.264, 21.813], [2.893, 6.016, 23.767], [2.89, 2.519, 23.775], [9.51, 6.01, 22.3], [0.904, 6.098, 15.383], [4.795, 4.47, 13.627], [3.904, 5.926, 19.863], [9.506, 9.513, 22.304], [6.842, 0.756, 23.404], [5.092, 1.793, 15.733], [5.7, 6.01, 23.823], [4.26, 6.013, 22.295], [3.952, 7.992, 17.803], [0.122, 4.261, 22.015], [7.978, 10.174, 15.016], [6.052, 6.843, 16.398], [1.598, 4.264, 23.402], [4.256, 9.514, 22.302], [5.695, 9.509, 23.83], [2.843, 0.77, 21.82], [1.399, 4.724, 17.525], [0.187, 2.489, 17.096], [10.094, 0.205, 14.232], [6.437, 10.116, 12.612], [4.206, 9.798, 14.478], [8.935, 7.689, 17.931], [3.547, 2.827, 13.872], [7.051, 9.838, 19.156], [0.701, 0.73, 16.232], [2.534, 7.777, 19.578], [9.339, 4.252, 18.028], [7.38, 8.073, 12.155], [4.279, 6.417, 12.167], [0.161, 9.5, 17.692], [3.98, 3.99, 18.078], [3.467, 6.004, 16.299], [1.81, 0.507, 13.694], [2.218, 3.759, 15.31], [7.82, 8.203, 15.953], [9.458, 0.875, 18.052], [7.03, 2.284, 18.806]]}, "structure_after_r2SCAN": {"cell_angstrom": [10.5, 10.5, 29.0], "elements": "O O Si O O Si O O O O Si Si O Si O O Si Si Si O Si O O O Si Si O O O O Si Si O O O O Si O O O O O Si O Si Si O Si O O O O Si O O O O O O O O Si O Si Si Si O O Si O O O O O Hf O O O O O O Hf Hf Hf Hf O Hf Hf O O O O O O O Hf O Hf O O O O O O Hf O Hf Hf O O Hf O Hf O O O O O Hf Hf Hf O O Hf O O O Hf O O O Hf Hf O O Hf O O O O Hf Hf O O O Ce Ho O O O Ce O O Ho O Ho Ho Ho O O O O Ho O O", "tags": "100111001101111001110010100101000110100000010100001100010110011111110101211221212111122111112222212112211222112221221111111122221112212212112222111111111111111111111", "positions_angstrom": [[1.916, 8.296, 14.916], [4.109, 6.675, 7.296], [1.584, 4.051, 7.82], [9.206, 9.891, 11.995], [6.301, 5.965, 11.249], [1.726, 5.177, 15.854], [2.352, 7.379, 5.543], [8.678, 5.124, 7.437], [3.491, 2.165, 9.79], [8.925, 3.658, 9.549], [1.629, 8.667, 6.264], [0.492, 7.616, 14.622], [9.212, 2.257, 14.572], [1.187, 9.248, 9.288], [5.055, 8.328, 11.261], [1.655, 8.47, 7.89], [7.398, 9.168, 8.353], [2.76, 9.996, 13.128], [9.064, 10.351, 10.475], [2.496, 3.235, 11.922], [3.836, 0.393, 6.122], [2.869, 3.189, 7.352], [2.508, 8.601, 12.304], [0.127, 3.354, 7.656], [1.31, 7.564, 11.837], [7.943, 5.652, 6.073], [7.91, 9.407, 5.253], [10.333, 10.197, 9.423], [6.96, 10.434, 7.433], [0.851, 8.098, 10.375], [5.672, 6.67, 7.716], [6.789, 10.482, 5.812], [5.194, 10.15, 5.572], [2.452, 10.201, 9.641], [3.79, 0.316, 12.098], [5.534, 3.272, 6.478], [8.007, 2.969, 13.708], [0.074, 8.82, 5.776], [6.182, 8.06, 8.412], [6.534, 6.389, 6.385], [7.602, 4.289, 5.2], [2.514, 9.981, 5.87], [3.943, 3.288, 6.122], [5.105, 0.104, 9.971], [9.007, 8.393, 5.979], [5.03, 9.937, 11.448], [3.984, 0.674, 7.727], [2.973, 6.073, 6.29], [8.116, 2.613, 7.103], [3.692, 1.853, 5.368], [8.563, 3.106, 12.155], [1.838, 4.194, 9.429], [9.042, 3.619, 7.951], [3.614, 4.779, 5.468], [7.008, 1.477, 5.167], [2.006, 6.152, 11.728], [8.846, 6.849, 5.426], [0.167, 7.629, 12.996], [6.553, 3.364, 10.402], [8.65, 8.45, 7.577], [5.913, 5.393, 8.684], [3.724, 0.665, 9.301], [8.354, 1.288, 10.276], [8.084, 2.835, 10.655], [2.949, 3.545, 10.413], [5.856, 4.815, 10.203], [9.827, 8.581, 15.24], [4.233, 4.606, 10.478], [7.038, 2.917, 5.937], [7.864, 9.328, 9.896], [1.665, 5.462, 7.042], [7.267, 7.152, 13.891], [0.012, 6.04, 23.456], [5.473, 4.298, 16.16], [2.223, 4.209, 19.269], [7.653, 7.781, 21.448], [4.932, 0.786, 21.643], [0.676, 7.552, 17.639], [7.697, 2.529, 23.402], [3.672, 9.558, 19.811], [0.007, 2.54, 23.461], [5.913, 0.346, 14.471], [3.861, 8.01, 15.422], [7.553, 7.958, 19.354], [10.046, 6.023, 18.135], [0.005, 9.543, 23.463], [6.405, 4.28, 23.029], [4.854, 9.449, 18.137], [8.948, 9.506, 19.766], [1.272, 9.914, 18.824], [6.7, 2.005, 13.67], [4.005, 0.846, 17.893], [7.653, 4.278, 21.444], [7.697, 9.526, 23.408], [4.932, 4.286, 21.639], [1.155, 7.791, 23.034], [-0.318, 0.788, 21.645], [2.509, 0.887, 19.304], [2.402, 7.797, 21.447], [1.235, 2.396, 18.632], [5.938, 4.751, 18.706], [7.652, 0.778, 21.449], [4.932, 7.789, 21.641], [8.857, 2.547, 19.881], [5.96, 5.462, 14.584], [-0.32, 7.79, 21.647], [3.817, 2.536, 21.928], [6.403, 7.781, 23.032], [3.516, 2.627, 19.893], [4.603, 7.021, 13.882], [1.153, 0.79, 23.037], [7.702, 6.025, 23.402], [9.068, 2.535, 21.931], [5.753, 7.515, 18.702], [5.256, 2.534, 23.456], [2.448, 9.542, 23.407], [7.624, 4.425, 14.248], [0.81, 5.762, 19.608], [4.677, 5.89, 17.715], [4.974, 2.717, 17.332], [7.668, 4.1, 19.248], [8.56, 6.047, 19.7], [5.518, 9.419, 16.132], [7.912, 0.844, 19.288], [2.403, 4.289, 21.443], [2.453, 6.041, 23.398], [2.45, 2.544, 23.405], [9.07, 6.035, 21.93], [0.526, 6.071, 15.145], [4.597, 4.486, 13.368], [3.476, 5.951, 19.514], [9.066, 9.538, 21.934], [6.402, 0.781, 23.034], [4.731, 1.797, 15.459], [5.259, 6.034, 23.453], [3.82, 6.037, 21.925], [3.562, 8.01, 17.494], [-0.318, 4.285, 21.645], [7.726, 10.205, 14.899], [5.723, 6.826, 16.144], [1.158, 4.288, 23.032], [3.816, 9.538, 21.932], [5.255, 9.534, 23.46], [2.403, 0.795, 21.45], [1.012, 4.727, 17.268], [-0.219, 2.476, 16.812], [9.857, 0.173, 14.074], [6.256, 10.036, 12.522], [3.909, 9.794, 14.288], [8.556, 7.699, 17.618], [3.384, 2.855, 13.805], [6.593, 9.845, 18.981], [0.427, 0.686, 16.045], [2.121, 7.798, 19.229], [8.921, 4.287, 17.675], [7.201, 7.991, 11.987], [4.074, 6.452, 11.953], [-0.26, 9.505, 17.438], [3.516, 4.018, 17.73], [3.101, 6.006, 16.007], [1.511, 0.418, 13.434], [1.897, 3.754, 15.075], [7.482, 8.211, 15.726], [9.008, 0.866, 17.67], [6.635, 2.264, 18.463]]}, "notes_on_the_results": {"known_limit": "Where our DFT code holds a lanthanide's 4f shell in the core, it uses pslibrary's PAW files with an added f projector. That projector was set by agreement with VASP, so a repeat in VASP isn't wholly independent. "}, "run_times": ["melt and quench of 2 cells with the learned potential PET-MAD, 64 runs (165 atoms): 2,097 to 5,542 s each on 4 vCPUs (AMD EPYC, Intel Xeon).", "r²SCAN relaxation in our DFT code, 128 runs (165 atoms): 341 to 6,477 s each on 16 vCPUs (AMD EPYC, Intel Xeon).", "HSE06 single point in our DFT code, 4 runs (165 atoms): 601 to 777 s each on 16 vCPUs (AMD EPYC)."]}